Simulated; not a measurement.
{"formula": "La2SnO5", "space_group": "Pnma", "property": "phonon spectrum", "method": {"name": "harmonic phonons by finite displacements in r²SCAN", "program": "The DFT code for the forces and phonopy 4.13 for the interpolation, with our own scripts for the force constants and sums", "known_error": "In our tests of r²SCAN on insulators without moments, the highest optical frequency at Γ, without any longitudinal shift, was typically 1.3% from the measured one (91 crystals) and the entropy at 298 K 1.2% (62), with nine in ten within about 6 and 4%, but one soft polar mode was 30% too low."}, "notes": ["The force constants are from frozen waves at 8 distinct wavevectors, on a superlattice that is at least 7 Å across.", "The LO–TO splitting is from Born charges and ε∞ found by perturbation theory with r²SCAN.", "On a superlattice under 10 Å across the displacements may be off by 5% or more, since it has few of the long waves on which they rest.", "The sums over the modes are given whether or not the crystal survives to each temperature, and leave out anharmonicity and thermal expansion.", "An instability between the calculated wavevectors could be missed, as could a weak one to a uniform strain.", "The Debye temperature is that of a Debye spectrum with the same mean frequency, and can lie far from the usual one, which rests on the sound waves.", "The dispersion's lines are in the reciprocal axes of the conventional cell, and run from Γ up to the wave that doubles the primitive cell. A point with * is interpolated, which is least sure for the lowest branches, and can make a real mode imaginary. At ζ = 0 the longitudinal modes have their shift for that direction. On a superlattice under 10 Å across, a low mode with * can be off by half or more, as one was in our test of HfVGe. Only the lowest and the highest modes are listed, and … stands for the rest.", "Wavevectors q are in the reciprocal axes of the conventional cell.", "The values leave out spin–orbit coupling.", "The remaining notes are on the crystal's structure and ground state.", "The gap in r²SCAN is typically 20 to 30% too narrow, by our tests."], "structure": {"cell": {"a": 7.729, "b": 3.896, "c": 16.436}, "sites": [["La", "4c", 0.1204, 0.25, 0.0824], ["La", "4c", 0.1321, 0.25, 0.7445], ["Sn", "4c", 0.1185, 0.25, 0.4286], ["O", "4c", 0.2828, 0.25, 0.3295], ["O", "4c", 0.3448, 0.25, 0.4959], ["O", "4c", 0.3914, 0.25, 0.6719], ["O", "4c", 0.4137, 0.25, 0.9662], ["O", "4c", 0.4122, 0.25, 0.15]], "relaxed_in": "r²SCAN", "starting_structure": "a calculated one from the Alexandria database"}, "values": {"has_imaginary_modes": false, "highest_frequency_cm-1": 704, "optical_frequencies_at_gamma_cm-1": [53, 57, 60, 61, 65, 67, 68, 70, 73, 94, 95, 99, 106, 107, 110, 113, 116, 117, 118, 119, 120, 124, 136, 136, 141, 150, 152, 155, 163, 173, 179, 186, 199, 207, 214, 225, 231, 232, 238, 241, 243, 265, 272, 276, 277, 277, 280, 282, 283, 290, 291, 296, 298, 301, 309, 309, 314, 323, 330, 340, 344, 344, 348, 355, 356, 365, 375, 389, 402, 407, 416, 419, 451, 452, 453, 463, 465, 480, 500, 527, 561, 565, 571, 572, 588, 592, 592, 601, 611, 620, 622, 700, 700], "frequencies_at_zone_boundary_cm-1": {"q = (0, 1/2, 1/2)": [15, 15, 50, 50, 53, 53, 84, 84, 103, 103, 115, 115, 119, 119, 128, 128, 133, 133, 140, 140, 142, 142, 159, 159, 162, 162, 165, 165, 184, 184, 186, 186, 192, 192, 205, 205, 216, 216, 224, 224, 249, 249, 252, 252, 257, 257, 282, 282, 286, 286, 288, 288, 312, 312, 318, 318, 328, 328, 328, 328, 340, 340, 347, 347, 350, 350, 370, 370, 376, 376, 389, 389, 421, 421, 429, 429, 463, 463, 483, 483, 488, 488, 510, 510, 515, 515, 524, 524, 526, 526, 533, 533, 693, 693, 693, 693], "q = (0, 1/2, 0)": [19, 19, 44, 44, 56, 56, 85, 85, 103, 103, 115, 115, 118, 118, 126, 126, 137, 137, 139, 139, 142, 142, 155, 155, 164, 164, 171, 171, 175, 175, 189, 189, 194, 194, 206, 206, 216, 216, 222, 222, 246, 246, 250, 250, 262, 262, 277, 277, 289, 289, 291, 291, 313, 313, 317, 317, 323, 323, 334, 334, 339, 339, 349, 349, 349, 349, 366, 366, 379, 379, 389, 389, 421, 421, 429, 429, 462, 462, 486, 486, 486, 486, 510, 510, 514, 514, 524, 524, 526, 526, 533, 533, 693, 693, 693, 693], "q = (0, 0, 1/2)": [30, 30, 34, 34, 56, 56, 61, 61, 65, 65, 74, 74, 90, 90, 100, 100, 108, 108, 115, 115, 119, 119, 120, 120, 135, 135, 146, 146, 153, 153, 163, 163, 173, 173, 197, 197, 207, 207, 232, 232, 237, 237, 239, 239, 266, 266, 279, 279, 279, 279, 283, 283, 293, 293, 299, 299, 312, 312, 313, 313, 333, 333, 344, 344, 356, 356, 356, 356, 384, 384, 405, 405, 409, 409, 449, 449, 457, 457, 470, 470, 499, 499, 563, 563, 568, 568, 592, 592, 592, 592, 612, 612, 621, 621, 700, 700], "q = (1/2, 0, 0)": [32, 32, 53, 53, 57, 57, 62, 62, 65, 65, 79, 79, 92, 92, 101, 101, 112, 112, 122, 122, 122, 122, 133, 133, 139, 139, 148, 148, 155, 155, 164, 164, 165, 165, 188, 188, 206, 206, 229, 229, 231, 231, 233, 233, 262, 262, 280, 280, 285, 285, 292, 292, 299, 299, 299, 299, 303, 303, 328, 328, 331, 331, 346, 346, 353, 353, 356, 356, 364, 364, 400, 400, 421, 421, 437, 437, 446, 446, 480, 480, 522, 522, 545, 545, 564, 564, 592, 592, 601, 601, 611, 611, 624, 624, 700, 700], "q = (1/2, 0, 1/2)": [34, 34, 55, 55, 56, 56, 60, 60, 65, 65, 80, 80, 97, 97, 97, 97, 116, 116, 122, 122, 124, 124, 132, 132, 133, 133, 143, 143, 155, 155, 166, 166, 175, 175, 178, 178, 219, 219, 220, 220, 232, 232, 233, 233, 263, 263, 279, 279, 286, 286, 291, 291, 300, 300, 301, 301, 302, 302, 322, 322, 342, 342, 346, 346, 348, 348, 353, 353, 367, 367, 400, 400, 419, 419, 440, 440, 446, 446, 479, 479, 522, 522, 541, 541, 577, 577, 586, 586, 592, 592, 620, 620, 621, 621, 700, 700], "q = (1/2, 1/2, 1/2)": [35, 35, 35, 35, 75, 75, 75, 75, 112, 112, 112, 112, 126, 126, 126, 126, 137, 137, 137, 137, 147, 147, 147, 147, 162, 162, 162, 162, 188, 188, 188, 188, 198, 198, 198, 198, 218, 218, 218, 218, 238, 238, 238, 238, 285, 285, 285, 285, 294, 294, 294, 294, 313, 313, 313, 313, 335, 335, 335, 335, 342, 342, 342, 342, 354, 354, 354, 354, 363, 363, 363, 363, 434, 434, 434, 434, 468, 468, 468, 468, 503, 503, 503, 503, 522, 522, 522, 522, 532, 532, 532, 532, 693, 693, 693, 693], "q = (1/2, 1/2, 0)": [35, 35, 35, 35, 75, 75, 75, 75, 112, 112, 112, 112, 127, 127, 127, 127, 138, 138, 138, 138, 145, 145, 145, 145, 166, 166, 166, 166, 184, 184, 184, 184, 200, 200, 200, 200, 218, 218, 218, 218, 237, 237, 237, 237, 284, 284, 284, 284, 298, 298, 298, 298, 311, 311, 311, 311, 336, 336, 336, 336, 340, 340, 340, 340, 355, 355, 355, 355, 363, 363, 363, 363, 434, 434, 434, 434, 468, 468, 468, 468, 503, 503, 503, 503, 522, 522, 522, 522, 532, 532, 532, 532, 693, 693, 693, 693]}, "dispersion_cm-1": {"(ζ, 0, 0)": {"ζ = 0": [0, 0, 0, 53, 57, 60, 61, 65, 67, 68, 70, 73, 94, 95, 99, 106, 108, "…", 607, 620, 622, 623, 700, 700], "ζ = 1/4*": [30, 31, 40, 43, 59, 63, 64, 64, 66, 67, 68, 78, 87, 90, 99, "…", 606, 616, 622, 624, 700, 700], "ζ = 1/2": [32, 32, 53, 53, 57, 57, 62, 62, 65, 65, 79, 79, 92, 92, 101, 101, 112, 112, 122, 122, 122, 122, 133, 133, 139, 139, 148, 148, 155, 155, "…", 592, 592, 601, 601, 611, 611, 624, 624, 700, 700]}, "(0, ζ, 0)": {"ζ = 0": [0, 0, 0, 53, 57, 60, 61, 65, 67, 68, 70, 73, 94, 95, 104, 106, 107, "…", 611, 620, 622, 660, 700, 700], "ζ = 1/4*": [44, 45, 56, 57, 61, 64, 73, 73, 75, 101, 102, 104, 108, 111, 115, 116, "…", 570, 676, 682, 703, 704], "ζ = 1/2": [19, 19, 44, 44, 56, 56, 85, 85, 103, 103, 115, 115, 118, 118, 126, 126, 137, 137, 139, 139, 142, 142, 155, 155, 164, 164, 171, 171, 175, 175, "…", 524, 524, 526, 526, 533, 533, 693, 693, 693, 693]}, "(0, 0, ζ)": {"ζ = 0": [0, 0, 0, 53, 57, 60, 61, 65, 67, 68, 70, 73, 94, 95, 99, 106, 107, "…", 611, 614, 620, 622, 700, 700], "ζ = 1/4*": [15, 18, 29, 44, 49, 59, 63, 65, 65, 69, 73, 81, 84, 94, 97, "…", 611, 613, 620, 622, 700, 700], "ζ = 1/2": [30, 30, 34, 34, 56, 56, 61, 61, 65, 65, 74, 74, 90, 90, 100, 100, 108, 108, 115, 115, 119, 119, 119, 119, 135, 135, 146, 146, 153, 153, "…", 592, 592, 592, 592, 612, 612, 621, 621, 700, 700]}}, "density_of_states": {"bin_width_cm-1": 40, "percent_of_modes": [2, 6, 9, 10, 9, 6, 7, 10, 10, 5, 5, 4, 4, 5, 3, 1, 1, 3]}, "mean_frequency_cm-1": 293, "mean_frequency_by_element_cm-1": {"La": 132, "Sn": 200, "O": 376}, "debye_temperature_of_the_mean_frequency_K": 562, "widest_gap_cm-1": 0, "zero_point_energy_meV_per_atom": 54.5, "vibrational_free_energy_meV_per_atom": {"50 K": 54, "100 K": 52, "200 K": 39, "298 K": 19, "600 K": -84, "1000 K": -276}, "vibrational_entropy_J_per_K_mol_atoms": {"50 K": 2.4, "100 K": 7.1, "200 K": 16.5, "298 K": 24.1, "600 K": 39.7, "1000 K": 52.0}, "isochoric_heat_capacity_J_per_K_mol_atoms": {"50 K": 4.2, "100 K": 9.9, "200 K": 17.2, "298 K": 20.6, "600 K": 23.7, "1000 K": 24.5}, "isochoric_specific_heat_at_298_K_J_per_g_K": 0.345, "mean_on_site_force_constant_N_per_m": {"La": 191, "Sn": 376, "O": 154}, "rms_displacement_along_one_axis_at_298_K_Å": {"La": 0.097, "Sn": 0.067, "O": 0.103}, "rms_displacement_along_one_axis_at_0_K_Å": {"La": 0.036, "Sn": 0.031, "O": 0.06}, "rms_displacement_by_axis_at_298_K_Å": {"La": {"a": 0.118, "b": 0.071, "c": 0.096}, "Sn": {"a": 0.072, "b": 0.058, "c": 0.068}, "O": {"a": 0.117, "b": 0.093, "c": 0.099}}}, "ground_state": {"method": "r²SCAN", "program": "dft", "energy_above_hull_meV_per_atom": 54, "magnetic_order": "none"}, "notes_on_the_results": {"notes": ["The optical frequencies at Γ are without the shift of the longitudinal modes, which takes none above the highest.", "The zone's boundary is listed only where a wave doubles the cell. The softest mode there has 85% of its kinetic energy on La and 14% on O. La moves furthest.", "The spectrum has no gap wider than 6 cm⁻¹."]}, "run_times": {"this_property": ["r²SCAN single point (32 atoms, 48 k-points): 55 s on 4 vCPUs (AMD EPYC).", "r²SCAN single point, 128 runs: from 24 s (32 atoms, 48 k-points) to 1.7 min (64 atoms, 24 k-points) on 16 vCPUs (AMD EPYC), summing to 1.8 h.", "r²SCAN DFPT permittivity and Born charges with their ground state (32 atoms, 20 k-points, further k-points of its own for the field's response): 61 s on 16 vCPUs (AMD EPYC).", "phonopy, phonon spectrum and thermal properties from given force constants (32 atoms): 11 s on 4 vCPUs (Intel Xeon).", "phonopy, phonon density of states from given force constants (32 atoms): 2 s on 4 vCPUs (Intel Xeon).", "phonopy, phonon dispersion from given force constants (32 atoms): 2 s on 4 vCPUs (Intel Xeon).", "Together these used 28 vCPU-hours."]}}